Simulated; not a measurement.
{"formula": "CeCuSn", "space_group": "P6_3mc", "property": "a calculation that gave no result", "of": {"calculation": "magnetocrystalline anisotropy", "settings": {"functional": "r2SCAN", "self-consistent": false}}, "method": {"name": "magnetocrystalline anisotropy, for the crystal as relaxed in r²SCAN", "program": "dft"}, "notes": ["The remaining notes are on the crystal's structure and ground state.", "r²SCAN leaves the 4f electron of trivalent Ce at the Fermi level, which can make an insulator a metal. A partly filled 4f shell has several states in r²SCAN, and a calculation can end in one that is up to 0.1 eV per atom above the lowest.", "r²SCAN can give a metal moments that are too large, or that the real one lacks, and can choose the wrong order."], "structure": {"cell": {"a": 4.594, "c": 7.778}, "sites": [["Ce", "2a", 0, 0, 0], ["Cu", "2b", "1/3", "2/3", 0.2006], ["Sn", "2b", "1/3", "2/3", 0.7661]], "relaxed_in": "r²SCAN", "starting_structure": "a calculated one from the Materials Project"}, "ground_state": {"method": "r²SCAN", "program": "dft", "energy_above_hull_meV_per_atom": 0, "magnetic_order": "antiferromagnetic"}, "notes_on_the_results": {"notes": ["The anisotropy is not settled, since the spins' response to spin–orbit coupling could not be solved."]}, "run_times": {"this_calculation": ["r²SCAN single point with force-theorem magnetic anisotropy, stopped by an error (12 atoms, 128 k-points, spin-polarised): 2.3 min on 16 vCPUs (AMD EPYC)."]}}